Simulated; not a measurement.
{"formula": "CaLaPuO6", "space_group": "P-31c", "property": "band gap", "method": {"name": "HSE06, without phonons or spin–orbit coupling", "program": "dft", "known_error": "We have no test on such magnets, and in our tests on four magnetic dioxides of actinides HSE06 missed the measured gap by 0.3 eV on average."}, "notes": ["HSE06's band edges were sought on its k-mesh, at points where the ground state's bands lie at or near their edges, and where its own levels pointed to a narrower gap. So a place that symmetry doesn't fix is usually taken from those bands, and is only rough.", "Spin–orbit coupling, which is left out, splits a partly filled f shell, and may change this gap markedly.", "Coordinates of k are in the reciprocal axes of the conventional cell.", "The remaining notes are on the crystal's structure and ground state.", "A partly filled 5f shell has several states in r²SCAN, and a calculation can end in one that is up to 0.1 eV per atom above the lowest, with another gap and another ranking of the magnetic orders.", "r²SCAN puts the filled 5f levels of plutonium too high and the empty ones too low, so the real gap may be much wider than r²SCAN's, as it was by 1.5 to 2 eV in our tests of three dioxides.", "r²SCAN can choose the wrong magnetic order, or give one to a crystal that really has none."], "caution": "The crystal's structure or ground state is in some doubt; see the notes after the results.", "values": {"band_gap_eV": 3.18, "gap_type": "indirect", "valence_top_at": "Γ", "conduction_bottom_at": "near k = (0.3, 0, 0)", "least_direct_gap_eV": 3.23, "least_direct_gap_at": "Γ", "band_gap_with_spin_orbit_eV": null}, "structure": {"cell": {"a": 5.747, "c": 9.81}, "sites": [["Ca", "2c", "1/3", "2/3", 0.25], ["La", "2b", 0, 0, 0], ["Pu", "2d", "2/3", "1/3", 0.25], ["O", "12i", 0.0424, 0.3765, 0.6377]], "relaxed_in": "r²SCAN", "starting_structure": "a calculated one from the Alexandria database"}, "ground_state": {"method": "r²SCAN", "program": "dft", "energy_above_hull_meV_per_atom": 45, "band_gap_eV": 2.07, "band_gap_with_spin_orbit_eV": 1.6, "magnetic_order": "antiferromagnetic", "kind_of_order_is_decided_in_this_method": false}, "notes_on_the_results": {"notes": ["HSE06 with spin–orbit coupling isn't set up here for magnets. The change that the coupling makes in r²SCAN would leave a gap of 2.71 eV, but what it does to this partly filled shell there needn't hold in HSE06.", "The remaining notes are on the crystal's structure and ground state.", "The ground state's moments on plutonium are the spins alone, without the orbital moments that spin–orbit coupling brings. The real moments on plutonium, and their order, may be quite different, or they may vanish.", "The magnetic order is undecided, since the lowest states are too close to rank with confidence.", "The gap depends on the order: in r²SCAN and on the same k-points, another state, with a net moment of 1.0 μB per formula unit, has a gap that is 0.05 eV narrower."]}, "run_times": {"this_property": ["HSE06 single point with band energies, 2 runs (18 atoms, 48 k-points, bands at 3 k-points, spin-polarised): 3.0 to 4.1 min each on 16 vCPUs (AMD EPYC).", "PBEsol+U single point, 2 runs (18 atoms, 12 k-points, spin-polarised): 21 to 25 s each on 4 vCPUs (Intel Xeon).", "PBEsol+U search for the lowest filling of the orbitals (18 atoms, 12 k-points, spin-polarised, light settings): 81 s on 4 vCPUs (Intel Xeon).", "Together these used 2.0 vCPU-hours."]}}